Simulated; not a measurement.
{"material": "amorphous Sb₅₉S₂₉Te₁₂", "family": "selector and phase-change alloys", "design": {"base": "Sb", "second": "S", "second_percent": 29, "third": "Te", "third_percent": 12, "fourth": null, "fourth_percent": 0}, "nominal_atomic_percent": {"S": 29.0, "Sb": 59.0, "Te": 12.0}, "method": "One cell of this glass, which learned potentials quenched from the melt and DFT then relaxed. One cell's values scatter about the glass's. The melts were cooled under a load, which was chosen to bring six trial glasses near their measured densities. So fast a quench leaves more disorder than a real glass has, and the composition may really crystallise or unmix. VASP then calculated the cells in r²SCAN+rVV10 at one k-point, without spin. A cell counts as relaxed if no force is over 0.15 eV/Å. A learned potential proposes how the ions follow a strain or a field, and directions in which it slides are pinned. That can leave one cell's modulus a fifth too high. The moduli are Voigt's averages, an upper bound. Neighbours are counted within 0.4 Å of the sum of their covalent radii but not across four-membered rings, and their means are over the atoms. The mean bond length averages each kind of bond's median. The formation energy is from the elements' crystals and molecules, whose runs had their own cutoff and k-meshes, with no correction. The electrons' responses are plain r²SCAN's. The spectrum is of independent electrons on a finer mesh, with the empty bands raised by HSE06's shift. Tauc's line is fitted where α is 100,000 to 400,000 per cm. The index is at 1550 nm, from that spectrum alone. The index leaves out the defects' absorption, below the Tauc gap or under 0.25 eV in r²SCAN. A nearly gapless cell's index can be a fifth from the others'.", "check_against_measurements": {"summary": "Against measurements on chalcogenide films and glasses, this method's mean error, and its root-mean-square error in a change, were: density 3% low and 4% (32 cases, and 1 with no value); Young's modulus 14% low and 20% (32 cases); index 7% high and 11% (18 cases); dielectric constant κ 4% high and 24% (8 cases, and 2 with no value); Tauc gap 22% low and 29% (27 cases). Over amorphous materials of all sorts, they were 1% high and 2% for 50 bond lengths, and 1% high and 13% for 53 coordination numbers. Between like materials the Tauc gap did no better than predicting no change. There were too few cases to judge dielectric constant κ. No formation energy or thermal conductivity was compared.", "properties": {"density": {"bar": "met", "least_change_taken_as_resolved": "10%"}, "Young's modulus": {"bar": "missed, with an error in a change of 20%, against a bar of 13% and 44% for predicting no change", "least_change_taken_as_resolved": "22%"}, "refractive index": {"bar": "missed, with an error in a change of 11%, against a bar of 3.5% and 22% for predicting no change", "least_change_taken_as_resolved": "13%"}, "mean bond length": {"bar": "missed, with an error in a change of 2.7% among films, against a bar of 2% and 22% for predicting no change", "least_change_taken_as_resolved": "4%"}, "mean coordination number": {"bar": "missed, with an error in a change of 13% (15% among films), against a bar of 10% and 69% for predicting no change", "least_change_taken_as_resolved": "17%"}}, "failed": {"Tauc gap, between like materials": "an error in a change of 29%, against a bar of 9% and 24% for predicting no change"}}, "atoms_in_the_cell": {"S": 29, "Sb": 60, "Te": 12}, "density_g_per_cm3": 5.254, "youngs_modulus_gpa": 22.919, "mean_coordination": 2.752, "mean_bond_length_angstrom": 2.73, "formation_energy_ev_per_atom": -0.03, "refractive_index": 4.792, "tauc_gap_ev": 0.373, "bulk_modulus_gpa": 20.592, "shear_modulus_gpa": 8.718, "hse06_gap_between_levels_at_gamma_ev": 0.584, "failures": ["It gave no response to a field. Its gap in r²SCAN is under 0.25 eV, which is too narrow for a finite field."], "structure_from_the_learned_potential": {"cubic_cell_side_angstrom": 14.405, "positions_angstrom": {"S": [[4.048, 3.736, 6.426], [11.065, 10.436, 7.905], [10.045, 12.176, 10.653], [5.583, 13.199, 13.139], [13.676, 7.01, 4.506], [13.079, 10.568, 3.001], [0.944, 2.19, 5.83], [7.389, 11.206, 5.915], [10.39, 7.395, 6.206], [4.752, 10.507, 10.66], [3.493, 10.22, 13.986], [9.613, 9.6, 13.223], [11.252, 7.334, 9.329], [0.589, 13.251, 7.363], [2.423, 12.804, 11.762], [13.934, 4.91, 1.359], [9.166, 2.958, 12.318], [7.023, 6.074, 7.011], [7.663, 5.566, 10.211], [10.962, 6.144, 12.508], [8.946, 2.532, 8.643], [5.467, 0.79, 1.539], [5.696, 7.268, 12.445], [11.548, 1.089, 10.539], [13.602, 13.678, 13.105], [5.137, 9.207, 7.37], [4.18, 12.328, 7.211], [13.857, 2.905, 12.92], [13.871, 11.172, 10.323]], "Sb": [[0.336, 11.461, 1.441], [9.621, 14.155, 7.158], [11.038, 6.732, 0.489], [3.06, 14.391, 7.948], [0.742, 7.145, 1.521], [13.53, 3.891, 10.312], [8.139, 8.872, 9.732], [0.25, 13.468, 10.842], [7.675, 11.694, 10.055], [7.445, 4.896, 12.571], [9.899, 4.72, 9.565], [11.492, 11.16, 13.464], [3.29, 1.465, 5.353], [11.315, 7.324, 3.902], [10.972, 4.379, 3.791], [2.545, 9.753, 2.369], [7.63, 11.336, 13.016], [6.879, 0.84, 13.892], [4.738, 11.663, 3.017], [9.304, 5.163, 6.735], [9.671, 11.925, 5.333], [5.325, 8.237, 9.912], [0.639, 1.778, 2.179], [5.799, 9.009, 14.115], [10.409, 1.4, 3.578], [5.058, 3.169, 12.142], [3.618, 3.462, 2.53], [11.153, 3.919, 0.993], [11.925, 1.144, 13.014], [3.96, 13.36, 0.766], [9.051, 1.121, 10.69], [11.5, 12.685, 8.8], [2.464, 5.865, 3.522], [3.955, 7.494, 5.835], [4.443, 7.154, 1.667], [12.954, 7.246, 7.486], [2.543, 6.788, 13.727], [13.922, 4.575, 3.838], [6.045, 4.773, 1.464], [7.475, 8.633, 6.821], [6.002, 8.355, 3.931], [1.568, 4.275, 7.024], [7.285, 11.448, 1.706], [9.096, 9.582, 2.885], [2.517, 10.328, 11.7], [0.813, 10.861, 8.221], [0.214, 6.387, 11.333], [6.483, 13.206, 7.304], [1.363, 1.57, 13.73], [12.983, 10.283, 6.39], [11.077, 11.585, 1.917], [13.555, 13.053, 5.312], [6.08, 0.04, 4.709], [6.179, 3.311, 7.846], [1.79, 2.932, 9.567], [3.049, 3.974, 14.128], [8.447, 13.562, 3.307], [7.627, 5.999, 3.491], [12.205, 7.995, 11.48], [8.34, 7.497, 1.052]], "Te": [[1.156, 7.484, 8.941], [8.616, 2.623, 1.549], [12.044, 0.919, 6.255], [7.307, 2.532, 5.274], [9.345, 13.656, 13.844], [3.686, 4.875, 10.309], [2.04, 9.493, 5.184], [12.498, 0.252, 1.978], [13.955, 9.574, 13.832], [2.001, 13.944, 3.26], [5.495, 0.954, 9.309], [12.829, 4.39, 7.392]]}}, "structure_relaxed_by_dft": {"cubic_cell_side_angstrom": 14.561, "positions_angstrom": {"S": [[4.011, 3.836, 6.463], [11.141, 10.527, 7.802], [10.47, 11.975, 10.827], [5.734, 13.477, 13.14], [13.935, 6.765, 4.701], [13.498, 10.638, 3.043], [0.77, 2.431, 5.908], [7.2, 11.343, 5.951], [10.516, 7.314, 6.326], [5.011, 10.714, 10.87], [3.535, 10.829, 14.104], [9.801, 9.854, 13.556], [11.372, 7.536, 9.533], [0.498, 13.222, 7.047], [2.595, 13.164, 11.423], [14.035, 5.304, 1.2], [9.348, 2.94, 12.445], [7.12, 6.273, 7.222], [7.675, 5.527, 10.357], [10.943, 6.189, 12.765], [9.067, 2.534, 8.816], [5.491, 0.888, 1.38], [5.775, 7.074, 12.772], [11.72, 0.968, 10.604], [14.001, 13.849, 13.008], [5.276, 9.256, 7.555], [3.974, 12.476, 7.193], [13.983, 2.882, 13.184], [14.163, 11.337, 10.244]], "Sb": [[0.505, 11.587, 1.388], [9.487, 14.211, 7.484], [11.195, 6.723, 0.575], [2.894, 0.027, 7.806], [0.831, 7.357, 1.575], [13.663, 3.862, 10.461], [8.213, 8.98, 9.962], [0.325, 13.661, 10.647], [8.067, 11.851, 10.242], [7.444, 5.052, 12.753], [9.914, 4.708, 9.728], [11.648, 11.372, 13.957], [3.104, 1.592, 5.263], [11.61, 7.322, 4.085], [11.329, 4.167, 3.797], [2.799, 9.946, 2.296], [7.786, 11.547, 13.196], [7.027, 0.989, 14.032], [4.708, 12.043, 2.908], [9.297, 5.18, 6.856], [9.406, 12.24, 5.375], [5.369, 8.449, 10.0], [0.51, 1.584, 1.95], [6.342, 8.868, 14.33], [10.809, 1.251, 3.524], [5.043, 3.299, 12.425], [3.72, 3.551, 2.402], [11.072, 3.867, 0.975], [12.172, 1.035, 13.057], [4.04, 13.468, 0.423], [9.223, 1.129, 10.863], [11.614, 12.723, 8.837], [2.635, 5.996, 3.492], [4.001, 7.495, 5.924], [4.557, 7.327, 1.652], [13.112, 7.354, 7.801], [2.671, 7.017, 13.938], [14.255, 4.52, 3.596], [6.085, 4.852, 1.394], [7.688, 8.781, 6.986], [6.103, 8.318, 4.105], [1.524, 4.39, 7.236], [7.383, 11.418, 1.952], [9.301, 9.602, 3.334], [2.706, 10.704, 11.8], [0.784, 10.945, 8.039], [0.13, 6.306, 11.65], [6.301, 13.303, 7.36], [1.403, 1.527, 13.692], [13.005, 10.264, 6.268], [11.289, 11.546, 2.292], [13.391, 13.063, 5.156], [5.914, 0.156, 4.864], [6.043, 3.415, 7.869], [1.822, 2.962, 9.754], [2.929, 4.122, 14.25], [8.221, 13.878, 3.295], [7.635, 5.963, 3.544], [12.32, 7.988, 11.742], [8.548, 7.633, 1.328]], "Te": [[1.015, 7.569, 9.333], [8.588, 2.709, 1.663], [11.856, 0.788, 6.274], [7.381, 2.504, 5.465], [9.43, 13.829, 14.01], [3.71, 4.941, 10.509], [2.248, 9.563, 5.116], [12.698, 14.551, 1.773], [14.09, 9.702, 14.009], [1.937, 14.133, 3.292], [5.252, 1.056, 9.241], [13.029, 4.491, 7.677]]}}, "run_times": ["melt and quench on a learned NEP in LAMMPS, and an anneal on PET-MAD-S 1.6, 6 runs (99 to 101 atoms): 964 to 1,378 s each on 4 vCPUs (AMD EPYC).", "r²SCAN+rVV10 relaxation in VASP, 6 runs (99 to 101 atoms): 595 to 1,883 s each on 16 vCPUs (AMD EPYC).", "r²SCAN response to a field in VASP, with no result, 3 runs: 148 to 6,172 s each on 16 vCPUs (AMD EPYC).", "r²SCAN+rVV10 elastic constants in VASP, 6 runs (99 to 101 atoms): 772 to 4,244 s each on 16 vCPUs (AMD EPYC, Intel Xeon).", "HSE06 levels in VASP, 4 runs (99 to 101 atoms): 155 to 190 s each on 16 vCPUs (AMD EPYC, Intel Xeon).", "r²SCAN optical spectrum in VASP, 4 runs (99 to 101 atoms): 380 to 905 s each on 16 vCPUs (AMD EPYC, Intel Xeon).", "r²SCAN response to a field in VASP (101 atoms): 4,075 s on 16 vCPUs (AMD EPYC).", "r²SCAN+rVV10 force constants in VASP (101 atoms): 733 s on 16 vCPUs (AMD EPYC)."]}